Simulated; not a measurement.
{"material": "amorphous Si₅₉C₃₃H₈ at 2.323 g/cm³", "family": "covalent amorphous films", "design": {"base": "Si", "second": "C", "second_percent": 33, "third": "H", "third_percent": 8, "fourth": null, "fourth_percent": 0, "packing": 95}, "nominal_atomic_percent": {"C": 33.0, "H": 8.0, "Si": 59.0}, "method": "One cell of this glass, which learned potentials quenched from the melt and DFT then relaxed. One cell's values scatter about the glass's. Springs hindered gas molecules from forming while it was hot, and where there is Si they also hinder any O from bonding to C or H. The density is an input. So fast a quench leaves far more dangling bonds than a real film has, and the composition may really crystallise or unmix. VASP then calculated the cells in r²SCAN+rVV10 at one k-point, without spin. A cell counts as relaxed if no force is over 0.15 eV/Å. A learned potential proposes how the ions follow a strain or a field, and directions in which it slides are pinned. That can leave one cell's modulus a fifth too high. The moduli are Voigt's averages, an upper bound. Neighbours are counted within 0.4 Å of the sum of their covalent radii but not across four-membered rings, and their means are over the atoms other than hydrogen. The mean bond length averages each kind of bond's median, and leaves out bonds to hydrogen. The formation energy is from the elements' crystals and molecules, whose runs had their own cutoff and k-meshes, with no correction. The electrons' responses are plain r²SCAN's. The spectrum is of independent electrons on a finer mesh, with the empty bands raised by HSE06's shift. The index is at 633 nm, from ε∞ in a finite field, with that spectrum's dispersion. A defect's absorption can pull a cell's index below √ε∞.", "check_against_measurements": {"summary": "Against measurements on deposited films, at their measured densities, this method's mean error, and its root-mean-square error in a change, were: Young's modulus 15% high and 31% (9 cases, and 4 with no value); index 31% high and 76% (10 cases, and 7 with no value); dielectric constant κ 4% low and 23% (13 cases, and 1 with no value). Over amorphous materials of all sorts, they were 1% high and 2% for 50 bond lengths, and 1% high and 13% for 53 coordination numbers. The index did no better than predicting no change. No formation energy or thermal conductivity was compared.", "properties": {"Young's modulus": {"bar": "missed, with an error in a change of 31%, against a bar of 22% and 143% for predicting no change", "least_change_taken_as_resolved": "37%"}, "dielectric constant κ": {"bar": "missed, with an error in a change of 23%, against a bar of 15% and 40% for predicting no change", "least_change_taken_as_resolved": "27%"}, "mean bond length": {"bar": "missed, with an error in a change of 2.7% among films, against a bar of 2% and 22% for predicting no change", "least_change_taken_as_resolved": "4%"}, "mean coordination number": {"bar": "missed, with an error in a change of 13% (15% among films), against a bar of 10% and 69% for predicting no change", "least_change_taken_as_resolved": "17%"}}, "failed": {"refractive index": "an error in a change of 76%, against a bar of 3.5% and 18% for predicting no change"}}, "atoms_in_the_cell": {"C": 34, "H": 8, "Si": 61}, "density_g_per_cm3": 2.323, "youngs_modulus_gpa": 126.639, "mean_coordination": 3.853, "mean_bond_length_angstrom": 2.02, "formation_energy_ev_per_atom": 0.271, "pressure_gpa": -0.469, "static_dielectric_constant": 13.186, "refractive_index": 2.975, "bulk_modulus_gpa": 74.034, "shear_modulus_gpa": 52.119, "electronic_dielectric_constant": 9.811, "hse06_gap_between_levels_at_gamma_ev": 0.808, "failures": [], "structure_from_the_learned_potential": {"cubic_cell_side_angstrom": 11.504, "positions_angstrom": {"C": [[4.645, 1.993, 3.048], [2.729, 1.21, 5.658], [10.54, 8.122, 0.797], [2.811, 7.315, 4.092], [8.014, 7.655, 2.482], [8.786, 10.455, 1.577], [6.389, 6.647, 4.826], [6.525, 3.557, 4.833], [2.48, 4.165, 4.125], [3.895, 10.493, 3.605], [9.224, 7.802, 5.408], [5.637, 0.685, 5.507], [9.765, 10.907, 4.451], [11.435, 8.362, 3.626], [0.12, 5.733, 4.794], [2.721, 3.504, 1.317], [11.486, 3.609, 2.645], [5.044, 3.607, 0.06], [7.512, 1.144, 3.251], [1.832, 1.257, 3.111], [11.344, 6.418, 7.604], [0.019, 11.442, 9.443], [3.595, 6.309, 11.487], [4.893, 5.14, 2.683], [6.922, 9.749, 4.18], [3.284, 0.439, 0.708], [10.406, 1.236, 2.666], [1.177, 6.165, 1.9], [5.925, 11.009, 1.478], [5.058, 8.106, 2.176], [0.506, 1.892, 0.251], [2.085, 8.961, 1.56], [9.848, 5.918, 2.742], [0.187, 2.72, 5.385]], "H": [[8.155, 5.592, 6.666], [7.209, 7.7, 7.231], [9.327, 1.269, 0.054], [6.531, 3.499, 7.709], [3.862, 1.208, 9.441], [7.97, 8.493, 11.367], [4.869, 9.602, 6.022], [6.283, 6.284, 0.579]], "Si": [[0.792, 3.124, 10.332], [8.742, 11.385, 11.424], [3.049, 2.329, 4.044], [10.548, 8.492, 10.454], [0.231, 0.089, 11.283], [9.87, 10.531, 9.51], [10.569, 2.562, 1.39], [10.953, 11.024, 5.948], [1.587, 4.416, 2.395], [5.74, 3.707, 6.453], [3.698, 5.58, 4.102], [10.466, 4.625, 3.823], [0.211, 9.166, 1.972], [8.741, 8.66, 1.146], [2.353, 11.314, 4.302], [5.004, 5.881, 5.981], [8.542, 9.751, 5.28], [10.946, 6.559, 9.322], [2.073, 7.237, 0.69], [4.985, 6.411, 1.3], [5.398, 9.372, 0.875], [9.779, 2.907, 5.484], [10.928, 6.257, 1.238], [1.182, 4.34, 5.441], [5.348, 10.508, 4.941], [6.495, 0.562, 0.006], [3.605, 6.86, 7.605], [1.298, 7.845, 10.066], [0.956, 1.376, 6.393], [4.512, 3.471, 1.869], [9.029, 10.984, 7.327], [6.505, 8.059, 3.482], [8.131, 5.725, 2.16], [1.032, 6.886, 3.605], [2.353, 7.822, 5.863], [7.331, 10.965, 2.685], [10.305, 10.929, 2.591], [9.632, 7.556, 3.596], [0.783, 9.406, 5.038], [9.107, 1.201, 4.012], [7.73, 6.897, 6.091], [0.022, 1.602, 8.548], [8.7, 3.981, 0.474], [3.581, 7.403, 9.893], [2.407, 10.319, 0.279], [0.27, 2.063, 3.592], [3.43, 8.755, 2.934], [3.333, 4.296, 11.246], [4.351, 0.428, 10.61], [10.644, 4.835, 10.821], [2.073, 1.745, 1.277], [6.63, 2.888, 0.102], [6.505, 5.033, 3.756], [1.55, 5.789, 7.22], [4.407, 0.266, 2.245], [4.417, 1.596, 6.359], [10.768, 6.864, 6.03], [1.556, 10.283, 9.362], [6.187, 1.889, 4.183], [4.321, 9.554, 10.402], [9.251, 1.913, 7.669]]}}, "structure_relaxed_by_dft": {"cubic_cell_side_angstrom": 11.504, "positions_angstrom": {"C": [[4.642, 2.0, 3.078], [2.722, 1.186, 5.685], [10.546, 8.129, 0.8], [2.809, 7.337, 4.095], [7.991, 7.651, 2.45], [8.782, 10.452, 1.569], [6.369, 6.657, 4.814], [6.657, 3.554, 4.84], [2.456, 4.173, 4.138], [3.894, 10.496, 3.619], [9.195, 7.814, 5.388], [5.684, 0.704, 5.528], [9.74, 10.938, 4.448], [11.414, 8.379, 3.636], [0.075, 5.737, 4.803], [2.701, 3.503, 1.34], [11.477, 3.607, 2.656], [5.026, 3.572, 0.08], [7.497, 1.169, 3.171], [1.821, 1.265, 3.143], [11.349, 6.431, 7.589], [0.047, 11.423, 9.48], [3.599, 6.283, 0.015], [4.884, 5.13, 2.719], [6.919, 9.765, 4.148], [3.248, 0.444, 0.718], [10.408, 1.234, 2.645], [1.167, 6.161, 1.932], [5.892, 11.014, 1.458], [5.048, 8.104, 2.162], [0.496, 1.91, 0.252], [2.09, 8.967, 1.569], [9.833, 5.919, 2.709], [0.133, 2.729, 5.404]], "H": [[8.13, 5.643, 6.707], [7.171, 7.782, 7.205], [9.286, 1.289, 0.049], [6.499, 3.477, 7.699], [3.778, 1.16, 9.456], [8.002, 8.495, 11.313], [4.909, 9.6, 6.025], [6.307, 6.245, 0.624]], "Si": [[0.829, 3.182, 10.356], [8.719, 11.394, 11.427], [3.048, 2.351, 4.066], [10.563, 8.484, 10.455], [0.167, 0.106, 11.337], [9.876, 10.535, 9.557], [10.584, 2.58, 1.389], [10.942, 11.061, 5.932], [1.58, 4.414, 2.429], [5.745, 3.716, 6.418], [3.682, 5.582, 4.119], [10.48, 4.659, 3.785], [0.219, 9.179, 1.973], [8.736, 8.66, 1.126], [2.349, 11.315, 4.308], [4.985, 5.876, 5.988], [8.531, 9.732, 5.221], [10.954, 6.563, 9.314], [2.072, 7.222, 0.722], [4.989, 6.382, 1.325], [5.377, 9.365, 0.851], [9.665, 2.981, 5.382], [10.934, 6.266, 1.228], [1.162, 4.347, 5.47], [5.351, 10.527, 4.939], [6.484, 0.584, 11.492], [3.631, 6.863, 7.635], [1.321, 7.766, 10.091], [0.958, 1.398, 6.408], [4.492, 3.467, 1.897], [8.98, 10.858, 7.356], [6.488, 8.068, 3.461], [8.109, 5.713, 2.139], [1.02, 6.896, 3.629], [2.36, 7.808, 5.888], [7.31, 10.968, 2.648], [10.304, 10.925, 2.586], [9.618, 7.555, 3.571], [0.792, 9.414, 5.053], [9.083, 1.205, 3.956], [7.69, 6.929, 6.09], [0.163, 1.603, 8.603], [8.717, 3.976, 0.445], [3.622, 7.385, 9.915], [2.464, 10.273, 0.266], [0.25, 2.063, 3.614], [3.422, 8.762, 2.939], [3.342, 4.29, 11.283], [4.343, 0.432, 10.628], [10.628, 4.848, 10.821], [2.054, 1.752, 1.3], [6.638, 2.888, 0.073], [6.516, 5.029, 3.762], [1.596, 5.856, 7.143], [4.387, 0.275, 2.26], [4.421, 1.607, 6.335], [10.695, 6.846, 6.037], [1.508, 10.167, 9.455], [6.22, 1.904, 4.185], [4.356, 9.56, 10.354], [9.578, 1.643, 7.34]]}}, "run_times": ["melt and quenches on learned NEPs in LAMMPS, and an anneal on PET-MAD-S 1.6, 6 runs (103 to 108 atoms): 4,305 to 4,948 s each on 4 vCPUs (AMD EPYC).", "r²SCAN+rVV10 relaxation in VASP, 6 runs (103 to 108 atoms): 347 to 825 s each on 16 vCPUs (AMD EPYC, Intel Xeon).", "r²SCAN response to a field in VASP, 3 runs (103 to 105 atoms): 1,563 to 2,139 s each on 16 vCPUs (AMD EPYC).", "r²SCAN+rVV10 force constants in VASP, 3 runs (103 to 105 atoms): 415 to 915 s each on 16 vCPUs (AMD EPYC, Intel Xeon).", "r²SCAN+rVV10 elastic constants in VASP, 6 runs (103 to 108 atoms): 831 to 1,764 s each on 16 vCPUs (AMD EPYC, Intel Xeon).", "HSE06 levels in VASP, 4 runs (103 to 108 atoms): 100 to 107 s each on 16 vCPUs (AMD EPYC).", "r²SCAN optical spectrum in VASP, 4 runs (103 to 108 atoms): 448 to 660 s each on 16 vCPUs (AMD EPYC).", "r²SCAN response to a field in VASP, with no result: 8,386 s on 16 vCPUs (AMD EPYC)."]}